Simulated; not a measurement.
{"guest": "Al", "face": "γ-TiAl(110)", "about": "Al in place of Ti, from the face inwards. That bears on whether it gathers at the face of a growing film of TiAl, or is buried in it. The face was cut from the crystal with a = 2.81, c = 4.06 Å, with Al outermost. Its indices are those of the usual four-atom cell, whose a is √2 times that one. In r²SCAN+rVV10 a thinner clean slab has a lower magnetic state, which isn't used.", "method": "Plane-wave PAW DFT in VASP 6.6.1, with its usual datasets at 450 eV. rev-vdW-DF2 made the structures, from the proposals of the learned potential PET-MAD. RPBE, BEEF-vdW and r²SCAN+rVV10 are single points on those, with all lengths scaled to each one's own lattice. The face is an ideal one, in a small cell with no other defect, and energies are electronic unless they say otherwise. The slab is Al30Ti24, 11.2 Å thick with its lowest 18 atoms held, in a cell of 0.68 nm² by 24.7 Å. Its k-mesh is 3×3 for structures and 4×4 shifted for energies, which are extrapolated from a Gaussian smearing of 0.2 eV, and have a dipole correction. The slab's runs have no spin, and each state was tested for a magnet from one start in rev-vdW-DF2. Against rev-vdW-DF2's, lengths are +1.2% in RPBE, +0.4% in BEEF-vdW, +0.0% in r²SCAN+rVV10. The guest is counted from solid Al, and the atom that it replaces from solid Ti, which needn't be in equilibrium with this compound.", "search": "One Ti atom was replaced in each of 2 of its planes. At each site, PET-MAD relaxed 32 starts up to 1.5 Å off the site, and DFT the lowest one or two that stayed within 2.4 Å of it and left the other atoms on theirs. Any structure in which whole planes of the film had slid was set aside, even if lower, since these values are for the unfaulted film. The guest may be lower between the atoms, on top of the face, or where a neighbour has filled the site, none of which is sought here, and nor is any barrier.", "known_errors": ["Our check against measurements, mostly quoted ones, had only lone atoms in pure metals, with no halogen and only two on a lattice site. It added the interstitials' zero-point energies. For the deepest H's energy against the enthalpy of solution in the bulk, in 14 cases (H), rev-vdW-DF2 was off by a mean 0.11 eV (24% of their mean size), and by 21% in the changes between them, which met our mark. The first figure is 42% in RPBE, 52% in BEEF-vdW and 23% in r²SCAN+rVV10. For the face's state against the deepest, beside the enthalpy of segregation, in 15 cases (C, S, Si and H), rev-vdW-DF2 was off by a mean 0.29 eV (23% of their mean size), and by 56% in the changes between them, which missed our mark. The first figure is 25% in RPBE, 25% in BEEF-vdW and 30% in r²SCAN+rVV10. Those on a lattice site were off by 0.70 eV (50%) and 0.75 eV (79%), against measurements that we had marked beforehand as weak.", "In random samples, the differences between a case's states and tops moved by a mean 0.01 eV (1% of their mean size) and at most 0.10 eV, in 174 cases, with two more k-points each way in rev-vdW-DF2. Lone atoms' formation energies then moved by a mean 0.01 eV (1% of their mean size) and at most 0.14 eV, in 171 cases. The Bader charges' grid wasn't tested.", "Our DFT code, a second code with its own datasets, differed on the energies between states and tops by a mean 0.02 eV (1% of their mean size) and at most 0.14 eV, in 122 cases, and in r²SCAN+rVV10 by a mean 0.02 eV (1% of their mean size) and at most 0.15 eV, in 122 cases. It didn't repeat the formation energies.", "On lattice sites, a larger slab moved those differences in rev-vdW-DF2 by a mean 0.11 eV (13% of their mean size) and at most 0.53 eV, in 18 cases, and the formation energies by a mean 0.09 eV (5% of their mean size) and at most 0.59 eV, in 20 cases.", "Between the atoms, a larger slab moved those differences in rev-vdW-DF2 by a mean 0.08 eV (4% of their mean size) and at most 0.37 eV, in 9 cases, and the formation energies by a mean 0.05 eV (4% of their mean size) and at most 0.20 eV, in 9 cases.", "With three times the starts, on the same potential, 1 of 119 states and 1 of 15 tops were new or over 0.05 eV lower."], "sites": [{"site_under_the_outermost_atoms_Å": 1.3, "the_guest_lies": "in the site", "formation_energy_eV": {"rev-vdW-DF2": -0.09, "RPBE": -0.07, "BEEF-vdW": -0.07, "r²SCAN+rVV10": -0.03, "range": "0.06 eV, of values near zero", "signs": "too near zero to tell"}, "energy_over_that_at_4.2_Å_eV": {"rev-vdW-DF2": -0.19, "RPBE": -0.16, "BEEF-vdW": -0.17, "r²SCAN+rVV10": -0.15, "range": "0.04 eV, 24% of their mean size", "signs": "agree"}, "in_rev-vdW-DF2": {"move_off_the_site_Å": 0.25, "height_over_the_clean_face's_outermost_atoms_Å": -1.06, "nearest_neighbours_Å": {"Al": [2.74, 2.74, 2.76, 2.76, 2.98, 2.98, 2.98, 2.98], "Ti": [2.75, 2.75, 2.99]}, "bader_charge_e": -0.23, "largest_move_of_a_film_atom_Å": 0.13, "it_and_its_neighbours_Å": "Al 0.00 0.00 -1.06; Al 2.45 -0.58 0.01; Al -2.45 0.59 0.02; Ti 0.90 -2.58 -1.35; Ti -0.90 2.58 -1.35; Al -1.56 -2.01 0.00; Al 1.56 2.01 0.00; Al 2.37 -0.65 -2.73; Al -2.38 0.66 -2.73; Al 1.47 1.99 -2.72; Al -1.47 -1.99 -2.72; Ti 0.00 0.00 -4.05"}}, {"site_under_the_outermost_atoms_Å": 4.2, "the_guest_lies": "in the site", "formation_energy_eV": {"rev-vdW-DF2": 0.11, "RPBE": 0.09, "BEEF-vdW": 0.1, "r²SCAN+rVV10": 0.12, "range": "0.03 eV, 29% of their mean size", "signs": "agree"}, "in_rev-vdW-DF2": {"move_off_the_site_Å": 0.01, "height_over_the_clean_face's_outermost_atoms_Å": -4.15, "nearest_neighbours_Å": {"Ti": [2.71, 2.73, 2.73, 2.74], "Al": [2.85, 2.85, 2.85, 2.85, 2.86, 2.86, 2.87, 2.87]}, "bader_charge_e": -0.28, "largest_move_of_a_film_atom_Å": 0.1, "it_and_its_neighbours_Å": "Al 0.00 0.00 -4.15; Ti 0.00 0.00 -6.86; Ti 0.92 -2.57 -4.16; Ti -0.92 2.57 -4.16; Ti 0.00 0.00 -1.41; Al 2.39 -0.65 -5.55; Al -2.39 0.65 -5.55; Al -1.48 -2.00 -5.54; Al 1.48 2.00 -5.54; Al -2.40 0.65 -2.73; Al 2.40 -0.65 -2.73; Al 1.48 2.01 -2.74; Al -1.48 -2.01 -2.74"}}], "run_times": ["rev-vdW-DF2 single points on a crystal at several volumes in VASP, 3 runs (1 to 2 atoms): 267 to 539 s each on 16 vCPUs (AMD EPYC, Intel Xeon).", "RPBE single points on a crystal at several volumes in VASP, 3 runs (1 to 2 atoms): 19 to 63 s each on 16 vCPUs (AMD EPYC).", "BEEF-vdW single points on a crystal at several volumes in VASP, 3 runs (1 to 2 atoms): 256 to 542 s each on 16 vCPUs (AMD EPYC, Intel Xeon).", "r²SCAN+rVV10 single points on a crystal at several volumes in VASP, 3 runs (1 to 2 atoms): 100 to 160 s each on 16 vCPUs (AMD EPYC).", "a search with the learned potential PET-MAD, 3 runs (54 atoms): 41 to 64 s each on 16 vCPUs (AMD EPYC, Intel Xeon).", "rev-vdW-DF2 relaxation of a slab in VASP, with the learned potential PET-MAD choosing the steps, 4 runs (54 atoms): 562 to 722 s each on 16 vCPUs (AMD EPYC, Intel Xeon).", "rev-vdW-DF2 single point on a slab in VASP, with Bader's charges by critic2, 3 runs (54 atoms): 557 to 651 s each on 16 vCPUs (AMD EPYC, Intel Xeon).", "RPBE, BEEF-vdW and r²SCAN+rVV10 single points on a slab in VASP, 3 runs (54 atoms): 2,292 to 3,483 s each on 16 vCPUs (AMD EPYC, Intel Xeon).", "rev-vdW-DF2 test for spin in VASP, 3 runs (54 atoms): 1,296 to 1,723 s each on 16 vCPUs (AMD EPYC)."]}